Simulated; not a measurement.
{"formula": "Cu5Ge2", "space_group": "R-3m", "property": "Bader charges", "method": {"name": "r²SCAN, with Bader's analysis of the density", "program": "our DFT code", "known_error": "In our tests on over 100 crystals, our DFT code's and VASP's mean charges of an element differed by 0.01 e in the median, and by about 0.3 e at most, in perchlorates, where our DFT code's match a calculation with all the electrons."}, "notes": ["Sites are numbered by element in the order of the structure's list, and are given only where an element's atoms differ by 0.05 e or more.", "A Bader charge is not an oxidation state: in a salt it's usually smaller, and in an alloy it also counts how the atoms share the space.", "Our own script averages the atoms' charges, and gives any maximum of the density on a bond between two like atoms of a non-metal or metalloid to those atoms.", "Electrons between the atoms, as in an electride, count as an atom's unless the density has a maximum there."], "structure": {"cell": {"a": 4.067, "c": 19.77}, "sites": [["Cu", "3a", 0, 0, 0], ["Cu", "6c", 0, 0, 0.1268], ["Cu", "6c", 0, 0, 0.3788], ["Ge", "6c", 0, 0, 0.2491]], "relaxed_in": "r²SCAN", "starting_structure": "a calculated one from the Alexandria database"}, "values": {"mean_charges_e": {"Cu": 0.06, "Ge": -0.16}, "charges_of_unlike_sites_e": {"Cu1": 0.1, "Cu2": 0.09, "Cu3": 0.02}, "mean_basin_volumes_Å3": {"Cu": 12.5, "Ge": 15.9}}, "ground_state": {"method": "r²SCAN", "program": "our DFT code", "energy_above_hull_meV_per_atom": 82, "magnetic_order": "none"}, "notes_on_the_results": {"notes": ["The remaining notes are on the crystal's structure and ground state.", "Another structure of this formula, one from Alexandria in space group Cmcm, lies 8 meV per atom below the crystal."]}, "run_times": {"this_property": ["Our DFT code, r²SCAN single point with Bader charges (7 atoms, 864 k-points): 22 s on 4 vCPUs (AMD EPYC)."]}}